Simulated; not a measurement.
{"formula": "ScCr2Te4", "space_group": "C2/m", "property": "Bader charges", "method": {"name": "r²SCAN+rVV10, with Bader's analysis of the density", "program": "our DFT code", "known_error": "In our tests on over 100 crystals, our DFT code's and VASP's mean charges of an element differed by 0.01 e in the median, and by about 0.3 e at most, in perchlorates, where our DFT code's match a calculation with all the electrons."}, "notes": ["Sites are numbered by element in the order of the structure's list, and are given only where an element's atoms differ by 0.05 e or more.", "A Bader charge is not an oxidation state: in a salt it's usually smaller, and in an alloy it also counts how the atoms share the space.", "Our own script averages the atoms' charges, and gives any maximum of the density on a bond between two like atoms of a non-metal or metalloid to those atoms.", "Electrons between the atoms, as in an electride, count as an atom's unless the density has a maximum there.", "The values leave out spin–orbit coupling.", "The remaining notes are on the crystal's structure and ground state.", "r²SCAN+rVV10 can give a metal moments that are too large, or that the real one lacks, and can choose the wrong order.", "r²SCAN puts the magnetic metals Cr, Fe and Co too low in energy beside many of their compounds, so this crystal's energy above the hull may be too high."], "values": {"mean_charges_e": {"Sc": 1.62, "Cr": 0.97, "Te": -0.89}, "charges_of_unlike_sites_e": {"Te1": -0.8, "Te2": -0.98}, "mean_basin_volumes_Å3": {"Sc": 11.7, "Cr": 12.8, "Te": 36.6}}, "structure": {"cell": {"a": 14.729, "b": 4.002, "c": 7.076, "beta": 118.27}, "sites": [["Sc", "2a", 0, 0, 0], ["Cr", "4i", 0.2568, 0, 0.275], ["Te", "4i", 0.1276, 0, 0.4601], ["Te", "4i", 0.3644, 0, 0.0311]], "relaxed_in": "r²SCAN+rVV10", "starting_structure": "a calculated one from the Alexandria database"}, "ground_state": {"method": "r²SCAN+rVV10", "program": "our DFT code", "energy_above_hull_meV_per_atom": 31, "magnetic_order": "ferromagnetic"}, "run_times": {"this_property": ["Our DFT code, r²SCAN+rVV10 single point with Bader charges (7 atoms, 480 k-points, spin-polarised): 46 s on 16 vCPUs (AMD EPYC)."]}}